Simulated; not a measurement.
{"formula": "CsNaMnS3", "space_group": "Cmcm", "property": "orbital make-up of the electronic states", "method": {"name": "r²SCAN+rVV10, with Löwdin's projections of the states", "program": "our DFT code", "known_error": "In our tests on 61 crystals, our DFT code and VASP agreed within 0.05 eV on a centre and 1 point on a share nine times in ten, but another choice of orbitals often changes a share by 10 to 60% of itself, and typically moves a centre by 0.1 eV, or by 0.3 for an early metal's d and 0.7 for a metal's p."}, "notes": ["Our DFT code projects the states on free atoms' orbitals, made orthogonal by Löwdin's method, and our own script averages over energy, so counts and shares are approximate.", "A shell's centre is the mean energy of the middle 80% of its filled states, over all its element's atoms, and its marks are the means around their 10% and 90% points. Its count includes its share of the bonds, so a formally empty shell has one too.", "Energies are from the Fermi level, and states are counted down to −12 eV, or −17 for Cs 5p and S 3p. A shell may have gaps between its marks, so its centre is a mean and needn't be a level. Weight in a distant band can pull a mark far out, and the centre too.", "Densities of states are of both spins, and are converged to about 5%, except beside narrow peaks and in dips. Those at the Fermi level are averaged over about 0.1 eV, so beside a steep edge they take in its tail.", "The empty d shell of Cs isn't projected on, though those of Ca, Sr and Ba are. So the other atoms' figures take in part of that weight, and can read up to about a fifth higher than they would beside one of those three.", "The rest of the states lies in shells that aren't named, such as most elements' outer s, or in no orbital, as between the atoms. Most metals' empty p shells aren't projected on, so their neighbours' counts and shares take in part of that weight.", "These states are calculated without spin–orbit coupling, which would split Cs 5p.", "The remaining notes are on the crystal's structure and ground state.", "Without a U, r²SCAN+rVV10 can turn an insulating sulfide or selenide with moments into a metal, as r²SCAN did GaV₄S₈ in our tests, though most such metals had no gap in HSE06 either.", "r²SCAN+rVV10 can give a metal moments that are too large, or that the real one lacks, and can choose the wrong order."], "caution": "The crystal's structure or ground state is in some doubt; see the notes after the results.", "structure": {"cell": {"a": 7.06, "b": 12.743, "c": 6.668}, "sites": [["Cs", "4c", 0, 0.2431, 0.25], ["Na", "4c", 0, 0.9214, 0.25], ["Mn", "4c", 0, 0.5423, 0.25], ["S", "4c", 0, 0.7125, 0.25], ["S", "8e", 0.2836, 0, 0]], "relaxed_in": "r²SCAN+rVV10", "starting_structure": "a calculated one from the Alexandria database"}, "values": {"filled_shells": {"Cs 5p": {"electrons_per_atom": 6.0, "centre_eV": -7.84, "lower_mark_eV": -8.0, "upper_mark_eV": -7.6}, "Mn 3d": {"electrons_per_atom": 5.4, "centre_eV": -3.19, "lower_mark_eV": -4.5, "upper_mark_eV": -1.2}, "S 3p": {"electrons_per_atom": 4.9, "centre_eV": -2.32, "lower_mark_eV": -4.4, "upper_mark_eV": -0.6}}, "states_at_the_fermi_level_per_eV_per_atom": 0.23, "mean_states_per_eV_per_atom_in_ranges_from_the_fermi_level": {"−1.5 to 0 eV": 0.68, "−0.3 to 0 eV": 0.43, "0 to 0.3 eV": 0.17, "0 to 1.5 eV": 0.21}, "shares_at_the_fermi_level_percent": {"S 3p": 76, "Mn 3d": 19, "the rest": 5}, "states_at_the_fermi_level_per_eV_per_atom_of_its_element": {"Mn 3d": 0.27, "S 3p": 0.36}}, "ground_state": {"method": "r²SCAN+rVV10", "program": "our DFT code", "energy_above_hull_meV_per_atom": 81, "magnetic_order": "ferromagnetic", "kind_of_order_is_decided_in_this_method": false}, "notes_on_the_results": {"notes": ["Within 1.5 eV of the Fermi level the density of states, per eV and atom and averaged over about 0.1 eV, is highest (1.04) at −1.25 eV. It stays above half of that from −1.43 to −0.18 eV. Within 1.5 eV of the Fermi level it is lowest (0.091) at +0.35 eV.", "The remaining notes are on the crystal's structure and ground state.", "The magnetic order is undecided, since the lowest states are too close to rank with confidence.", "The gap depends on the order: in r²SCAN+rVV10 and on the same k-points, another state, with opposed spins and no net moment, has a gap of 0.34 eV."]}, "run_times": {"this_property": ["Our DFT code, r²SCAN+rVV10 single point with density of states (12 atoms, 6×6×6 k-mesh, 1,210-point k-mesh for the density of states, spin-polarised): 39 s on 16 vCPUs (AMD EPYC)."]}}